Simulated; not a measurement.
{"formula": "Sr2ZnSi3", "space_group": "Fmmm", "property": "Bader charges", "method": {"name": "r²SCAN, with Bader's analysis of the density", "program": "our DFT code", "known_error": "In our tests on over 100 crystals, our DFT code's and VASP's mean charges of an element differed by 0.01 e in the median, and by about 0.3 e at most, in perchlorates, where our DFT code's match a calculation with all the electrons."}, "notes": ["A Bader charge is not an oxidation state: in a salt it's usually smaller, and in an alloy it also counts how the atoms share the space.", "Our own script averages the atoms' charges, and gives any maximum of the density on a bond between two like atoms of a non-metal or metalloid to those atoms.", "Electrons between the atoms, as in an electride, count as an atom's unless the density has a maximum there."], "structure": {"cell": {"a": 8.248, "b": 9.421, "c": 14.28}, "sites": [["Sr", "8f", 0.25, 0.25, 0.25], ["Sr", "8h", 0, 0.2446, 0], ["Zn", "8i", 0, 0, 0.3337], ["Si", "8i", 0, 0, 0.1659], ["Si", "16n", 0.2496, 0, 0.4169]], "relaxed_in": "r²SCAN", "starting_structure": "a calculated one, made by putting other elements into a structure from the Materials Project or the Crystallography Open Database and relaxing it with the learned potential PET-OMat"}, "values": {"mean_charges_e": {"Sr": 1.34, "Zn": -0.32, "Si": -0.78}, "mean_basin_volumes_Å3": {"Sr": 19.7, "Zn": 21.0, "Si": 26.1}}, "ground_state": {"method": "r²SCAN", "program": "our DFT code", "energy_above_hull_meV_per_atom": 0, "magnetic_order": "none"}, "run_times": {"this_property": ["Our DFT code, r²SCAN single point with Bader charges (12 atoms, 360 k-points): 13 s on 16 vCPUs (AMD EPYC)."]}}